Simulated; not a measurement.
{"title": "Selective deposition: H₂ [hydrogen] on what MoO₂Br₂ [dibromodioxomolybdenum] leaves on hydroxylated monoclinic ZrO₂(-111), with 4.5 bridging OH per nm²", "notation": "A star marks what is bound to the surface. ·H marks a molecule or ligand that has taken up a hydrogen. ·H₂ marks one that has taken up two. Where an atom is called the face's, it may be the fragment's.", "series": [{"series": "Selective deposition: H₂ [hydrogen] on what MoO₂Br₂ [dibromodioxomolybdenum] leaves on each surface", "what_changes": "the surface"}, {"series": "Selective deposition: H₂ [hydrogen] on what each precursor leaves on hydroxylated monoclinic ZrO₂(-111), with 4.5 bridging OH per nm²", "what_changes": "the precursor"}, {"series": "Selective deposition: each co-reactant on what MoO₂Br₂ [dibromodioxomolybdenum] leaves on hydroxylated monoclinic ZrO₂(-111), with 4.5 bridging OH per nm²", "what_changes": "the co-reactant"}], "method": {"slab": "The slab was cut from the bulk crystal, with 3 trilayers, of which the lowest is held. Water was split on it, at places that were sought with the learned potential PET-MAD and ranked in r²SCAN+rVV10. Its back has the same ending, which is held too. It carries the product of the fastest first reaction that was found, O–H* + MoO₂Br₂ → O–MoO₂Br* + HBr. For this record DFT relaxed all but the 45 held atoms of the slab's 129 (MoZr₃₆H₁₁O₈₀Br), in a periodic cell of 11.97 by 12.18 Å at 114° (1.33 nm²) that is 30 Å high.", "dft": "Plane-wave PAW DFT, with a cutoff of 540 eV (around which the plane waves fade out), the Γ point alone, Gaussian smearing of 0.01 eV and a dipole correction. Each gas is one molecule in a box, at the same cutoff. Structures were converged on r²SCAN+rVV10's own forces, to 0.03 eV/Å unless a doubt says otherwise, by our optimiser, in which a learned potential only chooses the next point. Each energy is then a single point with a search for lower electronic states, magnetic ones included. The values in HSE06-D3(BJ), optB88-vdW, rev-vdW-DF2 and ωB97M-V are such single points on r²SCAN+rVV10's structures, and not those methods' own minima or saddles.", "search_for_poses": "The bound state is the lowest unreacted one that the searches for reactions met, so only places near the reacting sites were tried.", "search_for_reactions": "The sorts of reaction were chosen by rule, from the molecule's groups and the face's sites. Each was searched with the potential PET-MAD (PET-MAD-S 1.6, learned from r²SCAN without spin), with D3(BJ) added, from many docked starts at a few sites of each kind, by climbing from half-made bonds and by driving them. A second search with a learned potential proposed further paths. DFT followed the likeliest paths of the likeliest sorts, going by their tops and by how firmly their products are held. A product is its own path's, and a lower one may lie at another site. A saddle has a negative curvature in DFT, and was followed down on both sides. No barrier was searched for between the gas, the bound state and a path's own start. A lower path, or another reaction altogether, may exist.", "warnings": "The optimiser's points go through the program's interface for dynamics, which can warn of a trajectory's energy whenever the search jumps to an unrelated structure. A real change of electronic state at a given structure shows against its single point, and is then listed as a doubt.", "states": "All of these are r²SCAN+rVV10's, unless a key names another method. An atom's number is its place in the cell, and a bonded neighbour is any atom within about 1.3 times the sum of the covalent radii, which at a saddle can be a mere contact. Energies count from the surface before the step, with any arriving gas far away. An imaginary wavenumber is from DFT's curvature along a direction that the optimiser's model gave, so its size is a lower limit. A slab's gap and edges are those of the whole thin slab at its k-points, surface states and underside included, so they aren't the material's own. Where a molecule has no bound empty level, its LUMO is a state of its box. The dipole is the whole cell's, and is positive where its positive end is on top. Lists of vibrations hold the other atoms still, and so can give a smaller imaginary one. Positions are those of the molecule and the atoms that hold it, with the vacuum along +z."}, "known_errors": ["This method's transition states missed our check against measurements: r²SCAN+rVV10 put 18 of 19, mostly of small molecules on silicon and metals, lower against the gas than experiments do, and was off by 0.38 eV on average (76% of their mean size, or 3.7 decades in a rate at 250 °C), and rev-vdW-DF2 by 0.30 eV (59%). A second check judged r²SCAN+rVV10's mean errors by pass marks that we fixed beforehand. Its measurements are mostly of small molecules, and its desorptions mostly of weakly bound ones, near 200 K. The 55 free-energy barriers to desorption from metals were 22% off, mostly too high, which passes, but is no better than guessing one value for all (rev-vdW-DF2 was 30% off, mostly too low, and misses). Without Au and Ag r²SCAN+rVV10's error is 32%, which would miss. The 31 on bare oxides and graphite were 18% off, which passes (rev-vdW-DF2 was 29% off, and misses). The 20 prefactors of desorption were 1.5 decades off, mostly too high, which only just passes, but is no better than guessing one value for all. The 16 free-energy barriers to a first reaction on metals were 26% off, mostly too low, which misses (rev-vdW-DF2 was 26% off, mostly too low, and misses). The 14 free-energy barriers to a layer's decomposition on metals were 51% off, mostly too high, which misses, and is no better than guessing one value for all (rev-vdW-DF2 was 50% off, and misses). The worst was four times too high, in a perfect layer that left its fragments no free site, and 3 more layers gave no value. The 10 chances that a precursor reacts at a collision were 4.2 decades off, too high in 8, which misses, and is no better than guessing one value for all (rev-vdW-DF2 was 4.0 decades off, too high in 8, and misses). About half of those references are our estimates from the dose that saturates a face, whereas the calculation is for its best site. The 12 chances that H₂ or CH₄ reacts at a collision with a metal were 1.6 decades off, too high in 12, which passes (rev-vdW-DF2 was 1.0 decades off, too high in 10, and passes). The 43 full layers' densities were 27% off, which misses. On metals the outcome was right for 42 of 43 molecules that react on heating, and 18 of 27 that leave whole, which misses. Another 5 of its slowest cases hadn't ended. No rate was checked for a precursor of Mo, Ru or Hf, on a native oxide, or for any precursor on a layer.", "In r²SCAN+rVV10, 39 bound states moved by 0.02 eV on average (1% of the binding), and by 0.2 eV at most. The tops of 34 fastest reactions moved by 0.11 eV (11% of the barrier): four were lower by 0.1 to 0.5 eV, and three were higher, the worst by 0.8 and 1.2 eV. Once a slower reaction's top fell by 0.5 eV, which made it the fastest. Both searches share their potentials and their rules for sites, so they can miss the same path.", "Outside the rates, energies are electronic ones, extrapolated to no smearing, with no zero-point, thermal or entropy terms and no spin–orbit coupling. They hold for this slab and coverage, and the slab's size wasn't varied for this case.", "The face is one ideal slab, without steps, defects or impurities other than any that its description names, and it carries one such molecule in each cell.", "These are calculated steps on ideal slabs, and no forecast of whether or where a film grows, even where the methods agree. A rule that we built on such steps called 22 of 50 published cases of selective deposition rightly (44%), where always saying “no selectivity” gets 25."], "doubts": ["Some of these results are doubtful; see the notes after them."], "binding": {"value": {"quantity": "adsorption energy, which is negative where it binds. With its sign turned it's the barrier to desorption, if none lies in the way of adsorption", "eV": {"r²SCAN+rVV10": -0.19, "HSE06-D3(BJ)": -0.2, "optB88-vdW": -0.18, "rev-vdW-DF2": -0.15, "ωB97M-V": -0.2}, "agreement": "The slab's 5 methods with dispersion agree on the sign, and span 0.05 eV, or 26% of r²SCAN+rVV10's value."}, "held_by": "no bond or hydrogen bond, going by distances", "shortest_distances_Å": {"its H to the face's Zr": 2.56}, "states": {"the surface alone": {"bonded_neighbours_Å": {"Zr101": "O80 1.98, O106 2.05, O112 2.09, O95 2.12, O110 2.16, O90 2.28"}, "bader_charges_e": {"Zr101": 2.64}, "gap_eV": {"r²SCAN+rVV10": 2.73, "HSE06-D3(BJ)": 3.74}, "band_edges_from_the_vacuum_eV": {"r²SCAN+rVV10": {"highest_filled": -7.06, "lowest_empty": -4.34}, "HSE06-D3(BJ)": {"highest_filled": -7.76, "lowest_empty": -4.02}}, "dipole_e_Å": -0.39}, "the free molecule": {"bonded_neighbours_Å": {"H130": "H131 0.74", "H131": "H130 0.74"}, "bader_charges_e": {"H130": 0.0, "H131": 0.0}, "homo_lumo_gap_eV": {"r²SCAN+rVV10": 10.91, "HSE06-D3(BJ)": 11.49}}, "the bound molecule": {"bonded_neighbours_Å": {"Zr101": "O80 1.99, O106 2.05, O112 2.09, O95 2.12, O110 2.16, O90 2.28", "H130": "H131 0.75", "H131": "H130 0.75"}, "bader_charges_e": {"Zr101": 2.64, "H130": 0.02, "H131": -0.01, "sum over the atoms from the gas": 0.01}, "gap_eV": {"r²SCAN+rVV10": 2.71, "HSE06-D3(BJ)": 3.73}, "dipole_e_Å": -0.36}}, "vibrations": {"method": "r²SCAN+rVV10, harmonic, with imaginary wavenumbers written as negative", "moving_atoms": "H2", "zero_point_energy_less_the_reactants_eV": 0.09, "wavenumbers_per_cm": [4293, 709, 342, 223, 192, 177]}, "positions_Å": "O80 4.56 2.94 12.42; O90 2.45 3.75 13.67; O95 6.59 3.85 14.45; Zr101 4.56 3.25 14.39; O106 4.18 5.24 14.75; O110 5.71 1.43 14.58; O112 3.30 1.76 15.14; H130 5.04 3.89 16.82; H131 4.98 3.15 16.95"}, "reactions": [{"sort": "transfer of its hydrogen to the fragment's Br", "equation": "MoO₂Br* + H₂ → MoHO₂* + HBr", "reacting_bonds": {"where_the_path's_search_began": "at the grafted Mo, with the molecule's hydrogen going straight to the Br", "bonds_to_form": ["H131–Br129", "Mo126–H130"], "bonds_to_break": ["H130–H131"], "bonds_free_to_break_or_stay": ["Mo126–Br129"]}, "outcome": "One saddle was found on the path.", "reference": "Its energies count from another form of the surface, 0.03 eV below the prepared one in r²SCAN+rVV10, unlike the binding's. A barrier from the bound molecule, and the rates, take each state from its own form of the surface, and the plain difference of the two states' energies is 0.03 eV smaller.", "values": [{"quantity": "barrier, from the bound molecule to the highest saddle", "eV": {"r²SCAN+rVV10": 1.68, "HSE06-D3(BJ)": 1.62, "optB88-vdW": 1.73, "rev-vdW-DF2": 1.67, "ωB97M-V": 1.85}, "agreement": "The slab's 5 methods with dispersion span 0.23 eV, or 14% of r²SCAN+rVV10's value."}, {"quantity": "energy of the highest saddle, from the reactants apart", "eV": {"r²SCAN+rVV10": 1.49, "HSE06-D3(BJ)": 1.42, "optB88-vdW": 1.56, "rev-vdW-DF2": 1.52, "ωB97M-V": 1.65}, "agreement": "The slab's 5 methods with dispersion agree on the sign, and span 0.23 eV, or 15% of r²SCAN+rVV10's value."}, {"quantity": "reaction energy with all the products on the surface, from the reactants apart", "eV": {"r²SCAN+rVV10": 1.42, "HSE06-D3(BJ)": 1.28, "optB88-vdW": 1.46, "rev-vdW-DF2": 1.43, "ωB97M-V": 1.46}, "agreement": "The slab's 5 methods with dispersion agree on the sign, and span 0.18 eV, or 13% of r²SCAN+rVV10's value."}, {"quantity": "reaction energy with the by-product in the gas, from the reactants apart", "eV": {"r²SCAN+rVV10": 1.71, "HSE06-D3(BJ)": 1.61, "optB88-vdW": 1.68, "rev-vdW-DF2": 1.64, "ωB97M-V": 1.41}, "agreement": "The slab's 5 methods with dispersion agree on the sign, and span 0.30 eV, or 18% of r²SCAN+rVV10's value."}, {"quantity": "desorption energy of the by-product, which includes the surface's relaxation afterwards, with no barrier searched for", "eV": {"r²SCAN+rVV10": 0.29, "HSE06-D3(BJ)": 0.34, "optB88-vdW": 0.22, "rev-vdW-DF2": 0.21, "ωB97M-V": -0.05}, "agreement": "The slab's 5 methods with dispersion disagree on the sign, and span 0.39 eV, or 134% of r²SCAN+rVV10's value."}], "notes": ["HSE06-D3(BJ)'s values are less sure, since the program warned of the surface after the step (dispersion reference change)."], "states": [{"state": "the path's start", "is": "a minimum", "energy_eV": -0.08, "lengths_Å": {"H131–Br129": 3.76, "Mo126–H130": 3.96, "H130–H131": 0.74, "Mo126–Br129": 2.43}, "bonded_neighbours_Å": {"Mo126": "O127 1.75, O128 1.77, O119 1.78, O107 2.15, Br129 2.43", "Br129": "Mo126 2.43", "H130": "H131 0.74", "H131": "H130 0.74"}, "bader_charges_e": {"Mo126": 2.61, "Br129": -0.47, "H130": -0.01, "H131": 0.01, "sum over the atoms from the gas": 0.0}, "gap_eV": {"r²SCAN+rVV10": 2.7, "HSE06-D3(BJ)": 3.72}, "dipole_e_Å": -0.39}, {"state": "the saddle", "is": "a saddle", "energy_eV": 1.49, "lengths_Å": {"H131–Br129": 1.74, "Mo126–H130": 1.89, "H130–H131": 0.98, "Mo126–Br129": 3.4}, "angles_deg": {"H130–H131–Br129": 175, "Mo126–Br129–H131": 36, "H131–H130–Mo126": 96, "Br129–Mo126–H130": 53}, "imaginary_wavenumber_per_cm": 189, "bonded_neighbours_Å": {"Mo126": "O128 1.75, O127 1.76, O119 1.79, O107 2.02, H130 1.89", "Br129": "H131 1.74", "H130": "H131 0.98, Mo126 1.89", "H131": "H130 0.98, Br129 1.74"}, "bader_charges_e": {"Mo126": 2.64, "Br129": -0.48, "H130": -0.34, "H131": 0.23}, "gap_eV": {"r²SCAN+rVV10": 2.07, "HSE06-D3(BJ)": 2.97}, "dipole_e_Å": -0.62}, {"state": "the path's end", "is": "a minimum", "energy_eV": 1.42, "lengths_Å": {"H131–Br129": 1.54, "Mo126–H130": 1.8, "H130–H131": 1.23, "Mo126–Br129": 3.85}, "bonded_neighbours_Å": {"Mo126": "O128 1.76, O127 1.77, O119 1.80, O107 2.01, H130 1.80", "Br129": "H131 1.54", "H130": "Mo126 1.80", "H131": "Br129 1.54"}, "bader_charges_e": {"Mo126": 2.6, "Br129": -0.34, "H130": -0.37, "H131": 0.24}, "gap_eV": {"r²SCAN+rVV10": 2.77, "HSE06-D3(BJ)": 3.83}, "dipole_e_Å": -0.49}, {"state": "the surface after the step", "is": "a minimum", "lengths_Å": {"Mo126–H130": 1.73}, "bonded_neighbours_Å": {"Mo126": "H130 1.73, O127 1.74, O119 1.76, O128 1.76, O107 2.31", "H130": "Mo126 1.73"}, "bader_charges_e": {"Mo126": 2.57, "H130": -0.39}, "gap_eV": {"r²SCAN+rVV10": 2.77, "HSE06-D3(BJ)": 3.86}, "band_edges_from_the_vacuum_eV": {"r²SCAN+rVV10": {"highest_filled": -6.88, "lowest_empty": -4.11}, "HSE06-D3(BJ)": {"highest_filled": -7.55, "lowest_empty": -3.68}}, "dipole_e_Å": -0.27}, {"state": "the leaving gas", "is": "a molecule of HBr", "lengths_Å": {"H131–Br129": 1.42}, "bonded_neighbours_Å": {"Br129": "H131 1.42", "H131": "Br129 1.42"}, "bader_charges_e": {"Br129": -0.13, "H131": 0.13}, "homo_lumo_gap_eV": {"r²SCAN+rVV10": 6.8, "HSE06-D3(BJ)": 7.31}}], "vibrations_at_its_top": {"method": "r²SCAN+rVV10, harmonic, with imaginary wavenumbers written as negative", "moving_atoms": "H2BrMoO", "zero_point_energy_less_the_reactants_eV": 0.07, "wavenumbers_per_cm": [1672, 1474, 1036, 968, 868, 461, 448, 396, 292, 227, 190, 156, 55, 38, -173]}, "positions_Å": {"the saddle": "O107 9.75 1.66 14.88; O119 10.10 3.25 16.79; Mo126 9.50 1.57 16.89; O127 10.26 0.00 16.69; O128 7.77 1.52 16.57; Br129 12.32 1.62 18.78; H130 9.60 1.55 18.77; H131 10.58 1.57 18.83", "the surface after the step": "O107 9.73 1.66 14.82; O119 10.14 3.16 16.89; Mo126 9.39 1.58 17.10; O127 10.32 0.14 16.80; O128 7.74 1.51 16.47; H130 9.14 1.52 18.81"}}, {"sort": "addition of its H–H to the fragment's oxygen", "equation": "MoO₂Br* + H₂ → (MoO₂Br·H₂)*, with its H–H bond parted", "reacting_bonds": {"where_the_path's_search_began": "with its H going to an oxo ligand, and the H to an O atom bonded to one Mo and one Zr", "bonds_to_form": ["H130–O127", "H131–O128"], "bonds_to_break": ["H130–H131"]}, "outcome": "Two saddles were found on the path.", "doubts": ["Some of these results are doubtful; see the notes after them."], "values": [{"quantity": "barrier, from the bound molecule to the highest saddle", "eV": {"r²SCAN+rVV10": 1.72, "HSE06-D3(BJ)": 1.68, "optB88-vdW": 1.81, "rev-vdW-DF2": 1.71, "ωB97M-V": 1.89}, "agreement": "The slab's 5 methods with dispersion span 0.21 eV, or 12% of r²SCAN+rVV10's value."}, {"quantity": "energy of the highest saddle, from the reactants apart", "eV": {"r²SCAN+rVV10": 1.53, "HSE06-D3(BJ)": 1.47, "optB88-vdW": 1.63, "rev-vdW-DF2": 1.57, "ωB97M-V": 1.69}, "agreement": "The slab's 5 methods with dispersion agree on the sign, and span 0.22 eV, or 14% of r²SCAN+rVV10's value."}, {"quantity": "reaction energy with all the products on the surface, from the reactants apart", "eV": {"r²SCAN+rVV10": 0.12, "HSE06-D3(BJ)": -0.55, "optB88-vdW": 0.4, "rev-vdW-DF2": 0.38, "ωB97M-V": -0.96}, "agreement": "The slab's 5 methods with dispersion disagree on the sign, and span 1.36 eV, or 1133% of r²SCAN+rVV10's value."}], "notes": ["Where two minima follow each other on the path, the saddle between them wasn't located. They can differ in conformation or in bonding.", "HSE06-D3(BJ)'s values are less sure, since the program warned of saddle 2 (unconfirmed state)."], "states": [{"state": "saddle 1", "is": "a saddle", "energy_eV": 1.53, "lengths_Å": {"H130–O127": 1.23, "H131–O128": 2.36, "H130–H131": 1.04}, "angles_deg": {"H131–H130–O127": 142, "H130–H131–O128": 105}, "imaginary_wavenumber_per_cm": 1433, "bonded_neighbours_Å": {"O127": "H130 1.23, Mo126 1.91, Zr100 2.26", "O128": "Mo126 1.78, Zr97 2.23", "H130": "O127 1.23, Mo126 1.95", "H131": "Mo126 1.91"}, "bader_charges_e": {"O127": -1.07, "O128": -1.01, "H130": 0.41, "H131": -0.31, "sum over the atoms from the gas": 0.09}, "gap_eV": {"r²SCAN+rVV10": 2.2, "HSE06-D3(BJ)": 3.09}, "dipole_e_Å": -0.58, "other_bonds_since_the_reactants": "Mo126–H130 and Mo126–H131 formed"}, {"state": "the path's end", "is": "a minimum", "energy_eV": 0.12, "lengths_Å": {"H130–O127": 0.96, "H131–O128": 0.97, "H130–H131": 4.19}, "bonded_neighbours_Å": {"O127": "H130 0.96, Mo126 2.01, Zr100 2.28", "O128": "H131 0.97, Mo126 1.99, Zr97 2.19", "H130": "O127 0.96", "H131": "O128 0.97"}, "bader_charges_e": {"O127": -1.23, "O128": -1.23, "H130": 0.59, "H131": 0.59, "sum over the atoms from the gas": 1.18}, "gap_eV": {"r²SCAN+rVV10": 1.37, "HSE06-D3(BJ)": 2.61}, "dipole_e_Å": -0.56}], "notes_on_the_results": {"doubts": ["The single point of the path's end has a force of 0.70 eV/Å, where the run that made its structure had 0.01."]}}, {"sort": "transfer of its hydrogen to the fragment's O", "equation": "MoO₂Br* + H₂ → MoHOBr(OH)*", "reacting_bonds": {"where_the_path's_search_began": "at the grafted Mo, with the molecule's hydrogen going straight to the O", "bonds_to_form": ["H131–O127", "Mo126–H130"], "bonds_to_break": ["H130–H131"]}, "outcome": "One saddle was found on the path.", "values": [{"quantity": "barrier, from the bound molecule to the highest saddle", "eV": {"r²SCAN+rVV10": 1.73, "HSE06-D3(BJ)": 1.7, "optB88-vdW": 1.81, "rev-vdW-DF2": 1.72, "ωB97M-V": 1.88}, "agreement": "The slab's 5 methods with dispersion span 0.18 eV, or 10% of r²SCAN+rVV10's value."}, {"quantity": "energy of the highest saddle, from the reactants apart", "eV": {"r²SCAN+rVV10": 1.55, "HSE06-D3(BJ)": 1.5, "optB88-vdW": 1.63, "rev-vdW-DF2": 1.58, "ωB97M-V": 1.68}, "agreement": "The slab's 5 methods with dispersion agree on the sign, and span 0.18 eV, or 12% of r²SCAN+rVV10's value."}, {"quantity": "reaction energy with all the products on the surface, from the reactants apart", "eV": {"r²SCAN+rVV10": 0.37, "HSE06-D3(BJ)": 0.18, "optB88-vdW": 0.48, "rev-vdW-DF2": 0.46, "ωB97M-V": 0.14}, "agreement": "The slab's 5 methods with dispersion agree on the sign, and span 0.34 eV, or 92% of r²SCAN+rVV10's value."}], "states": [{"state": "the saddle", "is": "a saddle", "energy_eV": 1.55, "lengths_Å": {"H131–O127": 1.2, "Mo126–H130": 1.9, "H130–H131": 1.07}, "angles_deg": {"H130–H131–O127": 142, "H131–H130–Mo126": 76}, "imaginary_wavenumber_per_cm": 1462, "bonded_neighbours_Å": {"Mo126": "O119 1.75, O128 1.81, O127 1.91, O107 2.07, H130 1.90, H131 1.95, Br129 2.50", "O127": "H131 1.20, Mo126 1.91, Zr100 2.28", "H130": "Mo126 1.90", "H131": "O127 1.20, Mo126 1.95"}, "bader_charges_e": {"Mo126": 2.57, "O127": -1.09, "H130": -0.33, "H131": 0.43, "sum over the atoms from the gas": 0.1}, "gap_eV": {"r²SCAN+rVV10": 2.19, "HSE06-D3(BJ)": 3.07}, "dipole_e_Å": -0.58}, {"state": "the path's end", "is": "a minimum", "energy_eV": 0.37, "lengths_Å": {"H131–O127": 0.96, "Mo126–H130": 1.68, "H130–H131": 2.08}, "bonded_neighbours_Å": {"Mo126": "H130 1.68, O119 1.76, O128 1.78, O127 2.02, O107 2.15, Br129 2.52", "O127": "H131 0.96, Mo126 2.02, Zr100 2.30", "H130": "Mo126 1.68", "H131": "O127 0.96"}, "bader_charges_e": {"Mo126": 2.43, "O127": -1.19, "H130": -0.24, "H131": 0.6, "sum over the atoms from the gas": 0.36}, "gap_eV": {"r²SCAN+rVV10": 2.52, "HSE06-D3(BJ)": 3.48}, "dipole_e_Å": -0.44}]}], "rates": {"about": "Rates are by transition-state theory, from each named method's energies on r²SCAN+rVV10's structures, with a value for each temperature. The spread is the range of the methods' logarithms. rev-vdW-DF2 and optB88-vdW are close kin, so their agreement shows little. Gases are ideal, with their translation, rigid rotation, symmetry number and spin. Calculated vibrations are r²SCAN+rVV10's harmonic ones, of the whole molecule and of the surface's light atoms that it engages. A small imaginary one counts as real, and any under 50 cm⁻¹ is raised to that. Estimated vibrations come from a rule of ours, which turns a gas's rigid motions into soft vibrations and is fitted to calculated ones, so their prefactors are only typical ones. On 919 calculated states, most of them outside that fit, it misses the free energy's thermal part by 12% on average (about 13-fold in a rate at 280 °C), and by far more with bulky ligands, so it's shifted to match a like calculated state where there is one. Where H₂ meets a precursor's fragment, the estimate for a top or an added product is instead the median of the like calculated ones, which misses those by 7% on average. Every site is taken to cover 0.2 nm², to match the calculated one, to ignore its neighbours and to trap each molecule that strikes it while it's empty. Desorption follows from that by detailed balance. “At once” marks a constant over kT/h, about 10¹³ s⁻¹, where this theory fails and no spread is given. A reaction's rate is how fast an unreacted site is converted for good, if that were its only reaction. A product can fall back until its by-product leaves, or until a further step uses it up, which is assumed to take a second. Only the time that a site spends unreacted is counted, so a rate can exceed that step's. The rate includes the wait for a molecule, so it can't exceed the collisions, and methods that all reach that limit may still differ on the barrier. Tunnelling, other conformers and a weakly bound molecule's free gliding are left out, so the spread isn't the whole error. These are single steps on an ideal face, and not rates of growth.", "celsius": [150, 250, 350, 450], "gas_pressure_Pa": 10, "log10_collisions_with_a_site_per_second": [5.3, 5.2, 5.2, 5.1], "the_whole_molecule": {"vibrations": "calculated", "entropy_of_adsorption_J_per_mol_K_at_250_C_and_1_bar": -93, "desorption": {"log10_prefactor_per_second_at_250_C": 13.9, "arrhenius_activation_energy_eV_at_250_C": {"r²SCAN+rVV10": 0.09, "HSE06-D3(BJ)": 0.1, "ωB97M-V": 0.1}, "log10_rate_constant_per_second": {"r²SCAN+rVV10": [12.8, 13.0, "at once", "at once"], "rev-vdW-DF2": ["at once", "at once", "at once", "at once"], "optB88-vdW": ["at once", "at once", "at once", "at once"], "HSE06-D3(BJ)": [12.7, 12.9, 13.0, 13.1], "ωB97M-V": [12.6, 12.9, 13.0, 13.1]}}, "log10_share_of_sites_taken_if_it_did_not_react": {"r²SCAN+rVV10": [-7.5, -7.8, -8.0, -8.1], "rev-vdW-DF2": [-8.0, -8.2, -8.3, -8.4], "optB88-vdW": [-7.7, -7.9, -8.1, -8.2], "HSE06-D3(BJ)": [-7.4, -7.7, -7.9, -8.0], "ωB97M-V": [-7.4, -7.7, -7.9, -8.0], "spread": [0.6, 0.5, 0.4, 0.4]}}, "reactions": [{"equation": "MoO₂Br* + H₂ → MoHO₂* + HBr", "vibrations": "calculated", "over_its_transition_state_from_the_bound_molecule": {"log10_prefactor_per_second_at_250_C": 11.4, "arrhenius_activation_energy_eV_at_250_C": {"r²SCAN+rVV10": 1.61, "rev-vdW-DF2": 1.59, "optB88-vdW": 1.66, "HSE06-D3(BJ)": 1.55, "ωB97M-V": 1.78}, "log10_rate_constant_per_second": {"r²SCAN+rVV10": [-7.8, -4.1, -1.6, 0.2], "rev-vdW-DF2": [-7.6, -3.9, -1.5, 0.3], "optB88-vdW": [-8.4, -4.6, -2.0, -0.2], "HSE06-D3(BJ)": [-7.0, -3.5, -1.1, 0.6], "ωB97M-V": [-9.8, -5.7, -3.0, -1.0], "spread": [2.8, 2.2, 1.9, 1.6]}}, "log10_reverse_rate_constant_per_second": {"r²SCAN+rVV10": [11.8, 12.0, 12.1, 12.2], "rev-vdW-DF2": [11.6, 11.8, 12.0, 12.1], "optB88-vdW": [11.6, 11.8, 12.0, 12.1], "HSE06-D3(BJ)": [11.0, 11.3, 11.5, 11.7], "ωB97M-V": [10.5, 10.9, 11.2, 11.4], "spread": [1.3, 1.1, 0.9, 0.8]}, "desorption_of_its_by_product": {"log10_prefactor_per_second_at_250_C": 15.4, "arrhenius_activation_energy_eV_at_250_C": {"r²SCAN+rVV10": 0.25, "HSE06-D3(BJ)": 0.29}, "log10_rate_constant_per_second": {"r²SCAN+rVV10": [12.5, 13.0, "at once", "at once"], "rev-vdW-DF2": ["at once", "at once", "at once", "at once"], "optB88-vdW": ["at once", "at once", "at once", "at once"], "HSE06-D3(BJ)": [11.9, 12.6, 13.0, "at once"], "ωB97M-V": ["at once", "at once", "at once", "at once"]}}, "log10_chance_that_a_colliding_molecule_reacts_before_it_leaves": {"r²SCAN+rVV10": [-20.7, -17.2, -14.8, -13.1], "rev-vdW-DF2": [-20.8, -17.3, -14.9, -13.2], "optB88-vdW": [-21.3, -17.7, -15.3, -13.5], "HSE06-D3(BJ)": [-19.7, -16.4, -14.2, -12.5], "ωB97M-V": [-22.4, -18.6, -16.0, -14.1], "spread": [2.7, 2.2, 1.8, 1.6]}, "log10_rate_per_site_per_second_if_it_were_the_only_reaction": {"r²SCAN+rVV10": [-15.4, -11.9, -9.6, -7.9], "rev-vdW-DF2": [-15.6, -12.1, -9.8, -8.1], "optB88-vdW": [-16.1, -12.5, -10.1, -8.3], "HSE06-D3(BJ)": [-14.5, -11.2, -9.0, -7.4], "ωB97M-V": [-17.2, -13.4, -10.8, -9.0], "spread": [2.7, 2.2, 1.8, 1.6]}}, {"equation": "MoO₂Br* + H₂ → (MoO₂Br·H₂)*, with its H–H bond parted", "note": "By r²SCAN+rVV10 at 250 °C its product mostly falls back, so its rate rests on the assumed further step, and would be higher if that is quicker.", "vibrations": "calculated and estimated", "over_its_transition_state_from_the_bound_molecule": {"log10_prefactor_per_second_at_250_C": 11.2, "log10_rate_constant_per_second": {"r²SCAN+rVV10": [-8.8, -5.0, -2.4, -0.5], "rev-vdW-DF2": [-8.8, -4.9, -2.4, -0.5], "optB88-vdW": [-9.9, -5.8, -3.1, -1.1], "HSE06-D3(BJ)": [-8.3, -4.6, -2.0, -0.2], "ωB97M-V": [-10.9, -6.6, -3.8, -1.7], "spread": [2.6, 2.0, 1.8, 1.5]}}, "log10_rate_per_site_per_second_if_it_were_the_only_reaction": {"r²SCAN+rVV10": [-16.3, -13.3, -12.7, -12.4], "rev-vdW-DF2": [-17.1, -15.6, -14.8, -14.2], "optB88-vdW": [-17.7, -15.8, -15.0, -14.4], "HSE06-D3(BJ)": [-15.7, -12.2, -9.9, -8.3], "ωB97M-V": [-18.2, -14.3, -11.6, -9.7], "spread": [2.5, 3.6, 5.1, 6.1]}}, {"equation": "MoO₂Br* + H₂ → MoHOBr(OH)*", "note": "By r²SCAN+rVV10 at 150 °C its product mostly falls back, so its rate rests on the assumed further step, and would be higher if that is quicker.", "vibrations": "calculated and estimated", "over_its_transition_state_from_the_bound_molecule": {"log10_prefactor_per_second_at_250_C": 11.3, "log10_rate_constant_per_second": {"r²SCAN+rVV10": [-8.8, -4.9, -2.3, -0.4], "rev-vdW-DF2": [-8.6, -4.8, -2.2, -0.4], "optB88-vdW": [-9.6, -5.6, -2.9, -0.9], "HSE06-D3(BJ)": [-8.3, -4.5, -2.0, -0.2], "ωB97M-V": [-10.5, -6.4, -3.5, -1.5], "spread": [2.2, 1.9, 1.5, 1.3]}}, "log10_rate_per_site_per_second_if_it_were_the_only_reaction": {"r²SCAN+rVV10": [-16.9, -15.5, -14.7, -14.2], "rev-vdW-DF2": [-17.8, -16.4, -15.5, -14.8], "optB88-vdW": [-18.1, -16.6, -15.6, -14.9], "HSE06-D3(BJ)": [-15.7, -13.7, -13.2, -12.8], "ωB97M-V": [-17.9, -14.1, -12.9, -12.6], "spread": [2.4, 2.9, 2.7, 2.3]}}]}, "notes_on_the_results": {"doubts": ["Every OH bridges two Zr, whereas half of those on the like face of HfO₂ are terminal, so the two differ in their sites as well as their cation.", "The fragment is taken as given. By r²SCAN+rVV10 at 250 °C and 10 Pa it forms at 10^4.1 s⁻¹ for each site.", "D3's coefficients for Mo switch near these structures, by a step of about 0.10 eV for each such atom, so HSE06-D3(BJ)'s values are less sure."]}, "run_times": ["r²SCAN+rVV10 relaxation, with the learned potential PET-MAD choosing the steps, 11 runs (129 to 131 atoms): 43 to 381 s each on 16 vCPUs (AMD EPYC, Intel Xeon).", "r²SCAN+rVV10 single point, with a search for lower electronic states, 23 runs (129 to 131 atoms): 86 to 642 s each on 16 vCPUs (AMD EPYC, Intel Xeon).", "r²SCAN+rVV10 relaxation of a molecule in the DFT code, with the learned potential PET-MAD choosing the steps, 2 runs (2 atoms): 13 to 44 s each on 8 vCPUs (AMD EPYC, Intel Xeon).", "r²SCAN+rVV10 single point of a molecule in the DFT code, with a search for lower electronic states, 2 runs (2 atoms): 18 to 53 s each on 8 vCPUs (AMD EPYC, Intel Xeon).", "search for the step's paths with the learned potential PET-MAD and D3(BJ), 3 runs (131 atoms): 1,837 to 3,036 s each on 16 vCPUs (AMD EPYC, Intel Xeon).", "first guesses at the step's saddles with the learned potential PET-MAD and D3(BJ), 3 runs (131 atoms): 357 to 472 s each on 16 vCPUs (AMD EPYC, Intel Xeon).", "searches for saddles and their ends with a learned potential, and not DFT, 9 runs (131 atoms): 5 to 138 s each on one shared H100.", "turning groups about their bonds, with no energies, 3 runs: 3 s each on 4 vCPUs (Intel Xeon).", "checks of the proposed structures with the learned potential PET-MAD and D3(BJ), 3 runs (131 atoms): 169 to 237 s each on 8 vCPUs (Intel Xeon).", "r²SCAN+rVV10 search for saddles and their ends in the DFT code, with the learned potential PET-MAD choosing the steps, 3 runs (131 atoms): 580 to 1,295 s each on 32 vCPUs (AMD EPYC).", "anneals by molecular dynamics, and relaxations with a learned potential, and not DFT, 3 runs (129 to 131 atoms): 48 to 61 s each on one shared H100.", "rev-vdW-DF2 single point of a molecule in the DFT code, with a search for lower electronic states, 2 runs (2 atoms): 10 to 14 s each on 8 vCPUs (AMD EPYC).", "optB88-vdW single point of a molecule in the DFT code, with a search for lower electronic states, 2 runs (2 atoms): 10 to 14 s each on 8 vCPUs (AMD EPYC).", "HSE06-D3(BJ) single point of a molecule in the DFT code, with a search for lower electronic states, 2 runs (2 atoms): 9 to 13 s each on 8 vCPUs (AMD EPYC).", "ωB97M-V single point of a molecule in the DFT code, with a search for lower electronic states, 2 runs (2 atoms): 25 to 38 s each on 8 vCPUs (AMD EPYC).", "rev-vdW-DF2 single point, with a search for lower electronic states, 2 runs (129 atoms): 89 to 196 s each on 16 vCPUs (Intel Xeon).", "optB88-vdW single point, with a search for lower electronic states, 2 runs (129 atoms): 53 to 58 s each on 16 vCPUs (AMD EPYC).", "HSE06-D3(BJ) single point, with a search for lower electronic states, 2 runs (129 atoms): 1,197 to 1,323 s each on 16 vCPUs (Intel Xeon).", "ωB97M-V single point, with a search for lower electronic states, 2 runs (129 atoms): 1,580 to 5,632 s each on 16 vCPUs (AMD EPYC, Intel Xeon).", "rev-vdW-DF2 single points on 4 structures in the DFT code, with a search for lower electronic states, 2 runs (131 atoms): 494 to 745 s each on 16 vCPUs (Intel Xeon).", "optB88-vdW single points on 4 structures in the DFT code, with a search for lower electronic states, 2 runs (131 atoms): 556 to 1,264 s each on 16 vCPUs (Intel Xeon).", "HSE06-D3(BJ) single points on 4 structures in the DFT code, with a search for lower electronic states, 2 runs (131 atoms): 5,136 to 6,093 s each on 16 vCPUs (AMD EPYC, Intel Xeon).", "a run of the DFT code that needed more memory (131 atoms): 11,154 s on 16 vCPUs (Intel Xeon).", "ωB97M-V single points on 4 structures in the DFT code, with a search for lower electronic states (131 atoms): 7,916 s on 32 vCPUs (Intel Xeon).", "rev-vdW-DF2 single points on 3 structures in the DFT code, with a search for lower electronic states (131 atoms): 583 s on 16 vCPUs (Intel Xeon).", "optB88-vdW single points on 3 structures in the DFT code, with a search for lower electronic states (131 atoms): 153 s on 16 vCPUs (AMD EPYC).", "HSE06-D3(BJ) single points on 3 structures in the DFT code, with a search for lower electronic states (131 atoms): 1,442 s on 16 vCPUs (AMD EPYC).", "ωB97M-V single points on 3 structures in the DFT code, with a search for lower electronic states (131 atoms): 9,688 s on 16 vCPUs (Intel Xeon).", "ωB97M-V single points on 4 structures in the DFT code, with a search for lower electronic states (131 atoms): 9,873 s on 16 vCPUs (AMD EPYC).", "r²SCAN+rVV10 force constants by finite differences in the DFT code, 10 runs (129 to 131 atoms): 146 to 830 s each on 16 vCPUs (AMD EPYC, Intel Xeon).", "r²SCAN+rVV10 force constants by finite differences in the DFT code, 2 runs (2 atoms): 25 to 106 s each on 8 vCPUs (AMD EPYC, Intel Xeon)."]}